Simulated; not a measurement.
{"formula": "ZnGeP2", "space_group": "I-42d", "property": "vacancy", "of": {"defect": "P vacancy", "charge": 0}, "method": {"name": "r²SCAN supercell, relaxed in a fixed cell", "program": "dft", "known_error": "In 25 pure metals the vacancy's energy was 0.3 eV from the measured one on average and up to 1.1 eV off, and five vacancies other than O's in compounds with a gap were 0.2 to 1.1 eV too low; no alloy or metallic compound was checked, and of magnetic compounds only two oxides, whose O vacancies were 0.3 and 0.9 eV too high."}, "notes": ["It is in a supercell of 64 atoms that repeats every 10.9 Å.", "In the compound the chemical potential of P is at most its element's, and wherever it is lower, the vacancy costs less by as much.", "Only the neutral defect was calculated, though in a crystal with a gap a charged one may cost less.", "The remaining notes are on the crystal's structure and ground state.", "The gap in r²SCAN is typically 20 to 30% too narrow, by our tests."], "caution": "The crystal's structure or ground state is in some doubt; see the notes after the results.", "values": {"formation_energy_with_its_atom_put_in_its_element_eV": 2.4, "the_same_with_no_atom_moved_eV": 2.94, "element_as": "black P (space group Cmce; measured enthalpies start from red P or else from white P, which lies higher)", "change_of_net_moment_muB": 0.9}, "structure": {"cell": {"a": 5.447, "c": 10.73}, "sites": [["Zn", "4a", 0, 0, 0], ["Ge", "4b", 0, 0, 0.5], ["P", "8d", 0.2542, 0.25, 0.125]], "relaxed_in": "r²SCAN", "starting_structure": "a measured one from the Crystallography Open Database"}, "ground_state": {"method": "r²SCAN", "program": "dft", "energy_above_hull_meV_per_atom": 0, "magnetic_order": "none"}, "notes_on_the_results": {"notes": ["Relaxing moves the nearest atoms: 2 Ge by 0.28 Å inwards on average; 2 Zn by 0.32 Å outwards on average. The only distance that shortens by 0.4 Å or more, to under 3.6 Å, is Ge–Ge, from 3.82 to 3.40 Å.", "The crystal's gap in r²SCAN is 1.43 eV, and the vacancy leaves 1.0 empty states in it, about 0.6 eV above the valence band (from 0.0 to 0.8 eV in this cell). Its filled levels lie up to about 0.2 eV above the valence band, so any electrons that it frees lie there or lower.", "A learned potential (PET-OMat) gave DFT its first guess, and found no other low minimum by pushing the atoms around this vacancy. From the undistorted crystal, DFT reached the same energy.", "The remaining notes are on the crystal's structure and ground state.", "Learned potentials relaxed some other structures of this formula and put them higher, and DFT didn't calculate them, so one may still be lower."]}, "run_times": {"this_property": ["The learned potential PET-OMat, relaxations of a supercell with a vacancy (63 atoms, 1 defect position): 35 s on 16 vCPUs (AMD EPYC).", "r²SCAN relaxation in a fixed cell, 5 runs (9 k-points): from 2.2 min (64 atoms, 4 steps) to 9.9 min (63 atoms, spin-polarised, 3 steps) on 16 vCPUs (Intel Xeon), summing to 32 min.", "r²SCAN single point, 6 runs (63 atoms, spin-polarised): from 82 s (9 k-points) to 2.5 min (16 k-points) on 16 vCPUs (Intel Xeon), summing to 10 min.", "r²SCAN single point, 2 runs (8 atoms): 3 s (72 k-points) and 5 s (128 k-points) on 4 vCPUs (Intel Xeon).", "Together these used 11 vCPU-hours.", "Its runs, timed or not, include those on the perfect crystal, but not any shared ones behind its element's energy."]}}